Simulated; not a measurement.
{"formula": "P", "space_group": "Cmce", "property": "point defect", "of": {"defect": "Si on P's site"}, "method": {"name": "r²SCAN+rVV10 supercell at one k-point, searched from several starting structures in PBEsol, corrected for its size, and set against HSE06's band edges, with the energies of the states that are stable or nearly so from a larger supercell of 96 atoms", "program": "VASP 6.6.1, with our DFT code for the band edges and the permittivity, and pydefect 0.10.1 for the correction", "known_error": "Twenty-four acceptors' levels were 0.26 eV from measured ones on average, and mostly too deep; formation energies were 0.5 eV off for Schottky and Frenkel pairs, nearly all in halides, and a like calculation of neutral oxygen vacancies was 0.8 eV off; those tests had no larger supercell and no host whose gap r²SCAN closes."}, "caution": "Some of these results are doubtful; see the notes after them.", "structure": {"cell": {"a": 3.302, "b": 10.695, "c": 4.467}, "sites": [["P", "8f", 0, 0.0991, 0.0851]], "relaxed_in": "r²SCAN+rVV10", "starting_structure": "a measured one from the Crystallography Open Database"}, "values": {"host_band_gap_eV": 0.4, "stable_charges": [0, -1], "transition_levels": [{"charges": "0/-1", "above_valence_band_eV": 0.02, "below_conduction_band_eV": 0.38, "kind": "shallow acceptor"}], "formation_energy_with_fermi_level_at_valence_band_top_eV": {"0": 1.23, "-1": 1.26}, "formation_energy_with_fermi_level_in_mid_gap_eV": 1.05, "growth_for_these_energies": {"favours_the_defect": "most", "chemical_potentials_from_elements_at_0_K_eV": {"Si": -0.52, "P": 0.0}, "in_equilibrium_with": ["solid SiP₂ from the Materials Project"]}}, "ground_state": {"method": "r²SCAN+rVV10", "program": "our DFT code", "energy_above_hull_meV_per_atom": 0, "magnetic_order": "none"}, "notes_on_the_results": {"notes": ["Charges from +1 to −1 were calculated, in a supercell of 48 atoms whose images lie 9.9 Å apart. There, at one mean-value k-point, away from Γ, VASP relaxed seven defect structures with PBEsol, and then, with r²SCAN+rVV10, the best at each charge that the defect held. A relaxation stops, often at its first step in the second functional, once it is predicted to gain under 4 meV more in the first or 8 meV in the second, and that gain is counted. One that runs out of steps may have up to 50 meV left. The size correction (after Kumagai and Oba) uses a static permittivity of 7.0 to 13.4 by axis, from our DFT code's perturbation theory with r²SCAN. That functional gives this crystal next to no gap, so the permittivity is a rough one, from a coarse k-mesh that avoids the points of high symmetry, and with the response to a field in HSE06.", "Aligned by the mean electrostatic potential, HSE06's valence-band top lies 0.24 eV below r²SCAN+rVV10's, and its conduction-band bottom 0.16 eV above r²SCAN+rVV10's, whose gap is 0.01 eV with the supercell's settings. Since its bands meet or nearly do, r²SCAN+rVV10's edges needn't be the same states as HSE06's, so whatever rests on them is rough. Unless it is said below, a deep level stays put while those edges move, so its depth changes by that edge's shift.", "With r²SCAN+rVV10, VASP also relaxed the states that are stable or nearly so in a larger supercell, of 96 atoms whose images lie 13.3 Å apart, and corrected them likewise. That changed their energies by +0.03 eV at −1. The results include those changes, while the structures and any other state's energy are the first cell's. Counting from the valence-band top, the first cell alone gave (0/−1) shallow, about 0.023 eV from the valence-band top by a hydrogen-like model.", "The level (0/−1) is shallow: no deeper state of its hole was found by a search that began in PBEsol, and a hydrogen-like model with a calculated band mass of 0.17 free-electron masses binds it by roughly 0.023 eV.", "At a charge of −1, it has 3 P at 2.28 to 2.32 Å, where P had 3 P at 2.21 to 2.25 Å.", "With the Fermi level at the valence-band top, the formation energy is 2.39 eV at a charge of +1. By these runs that charge is never stable, and in a larger cell the defect may not keep it.", "With so narrow a gap in r²SCAN the bands are far from parabolic, so the band mass is rough, and so is a shallow level's depth. Only the nearest neighbours are listed, so longer bonds may be left out.", "The remaining notes are on the crystal's structure and ground state.", "The ground state's bands, in r²SCAN+rVV10, touch or overlap only slightly, and that functional can close a real gap."]}, "run_times": {"this_property": ["Our DFT code, r²SCAN single point, 2 runs (4 atoms): 2 s (144 k-points) and 6 s (2,646 k-points) on 4 vCPUs (AMD EPYC).", "Our DFT code, r²SCAN single point with band energies, 3 runs (4 atoms): from 3 s (576 k-points, bands at 4 k-points) to 6 s (576 k-points, bands at 429 k-points) on 4 vCPUs (AMD EPYC), summing to 12 s.", "Our DFT code, r²SCAN single point with band energies (4 atoms, 576 k-points, bands at 1,475 k-points): 5 s on 16 vCPUs (AMD EPYC).", "Our DFT code, HSE06 single point with band energies, 2 runs (4 atoms, 300 k-points): 18 s (bands at 2 k-points) and 21 s (bands at 4 k-points) on 16 vCPUs (AMD EPYC).", "Our DFT code, r²SCAN DFPT permittivity and Born charges with their ground state, stopped by an error (4 atoms, 135 k-points): 3 s on 16 vCPUs (AMD EPYC).", "Our DFT code, HSE06 DFPT permittivity and Born charges with their ground state (4 atoms, 135 k-points): 2.9 min on 16 vCPUs (AMD EPYC).", "Our DFT code, r²SCAN DFPT Γ-point phonons with their ground state (4 atoms, 135 k-points): 45 s on 4 vCPUs (AMD EPYC).", "pydefect, finite-size charge corrections, 7 runs: 2 to 3 s each on 4 vCPUs (AMD EPYC), summing to 15 s.", "Its runs, timed or not, include those on the perfect crystal, and any on an element, but not those behind its hull of competing phases."]}}